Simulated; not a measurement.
{"series": "Ions by the loss of H from HfH₄₋ₙClₙ, in the gas", "what_changes": "the number of H ligands that Cl replaces, n", "about": "These values are gathered from the members' own records, and the series may have further members that aren't given here. A pair of members is compared in the methods that have both. The methods disagree on it if two put it in opposite orders, each by more than any stated margin, and it's otherwise too close to tell if one is within that margin. Signs are counted likewise. A percentage is null where the mean size is within the margin. Agreement between methods doesn't show that they're right.", "quantities": [{"quantity": "the threshold at 0 K of dissociative attachment, with the electron on what is lost, in eV", "methods_and_checks": ["A threshold is the least energy that an electron has to bring for the parts at rest, with no barrier or resonance calculated, and a negative one means that the step gives out energy. Single points in PySCF, in a triple-zeta basis with diffuse functions (quadruple zeta for CCSD(T)), on ωB97X-D3(BJ) structures, with a shared spin–orbit shift and, unless the value is vertical, zero-point energy. A member may never have been made. Each ion has the lowest form that any start reached. Other isomers weren't searched for, and may lie lower. Thresholds of attachment aren't checked against measurements."], "members": [{"member": "e⁻ + HfH4 → HfH3 + H⁻", "ωB97M-V": 2.63, "PBE0-D3(BJ)": 2.65, "r²SCAN-D4": 2.59, "B2GP-PLYP-D3(BJ)": 2.8, "CCSD(T)": 2.66}, {"member": "e⁻ + HfH3Cl → HfH2Cl + H⁻", "ωB97M-V": 2.6, "PBE0-D3(BJ)": 2.63, "r²SCAN-D4": 2.57, "B2GP-PLYP-D3(BJ)": 2.77, "CCSD(T)": 2.62}, {"member": "e⁻ + HfH2Cl2 → HfHCl2 + H⁻", "ωB97M-V": 2.56, "PBE0-D3(BJ)": 2.59, "r²SCAN-D4": 2.53, "B2GP-PLYP-D3(BJ)": 2.72, "CCSD(T)": 2.58}, {"member": "e⁻ + HfHCl3 → HfCl3 + H⁻", "ωB97M-V": 2.52, "PBE0-D3(BJ)": 2.54, "r²SCAN-D4": 2.48, "B2GP-PLYP-D3(BJ)": 2.68, "CCSD(T)": 2.53}], "agreement": {"margin": 0.05, "all methods": {"on_each_member's_sign": {"agree": 4, "disagree": 0}, "on_each_pair's_order": {"agree": 3, "disagree": 0, "too_close_to_tell": 3}}, "PBE0-D3(BJ) against ωB97M-V": {"on_each_member's_sign": {"agree": 4, "disagree": 0}, "on_each_pair's_order": {"agree": 3, "disagree": 0, "too_close_to_tell": 3}, "mean_difference": 0.025, "mean_absolute_difference_as_percent_of_the_mean_size": 1.0, "mean_absolute_difference_in_changes_between_members_as_percent_of_their_mean_size": 10.8}, "r²SCAN-D4 against ωB97M-V": {"on_each_member's_sign": {"agree": 4, "disagree": 0}, "on_each_pair's_order": {"agree": 3, "disagree": 0, "too_close_to_tell": 3}, "mean_difference": -0.035, "mean_absolute_difference_as_percent_of_the_mean_size": 1.4, "mean_absolute_difference_in_changes_between_members_as_percent_of_their_mean_size": 10.8}, "B2GP-PLYP-D3(BJ) against ωB97M-V": {"on_each_member's_sign": {"agree": 4, "disagree": 0}, "on_each_pair's_order": {"agree": 3, "disagree": 0, "too_close_to_tell": 3}, "mean_difference": 0.165, "mean_absolute_difference_as_percent_of_the_mean_size": 6.4, "mean_absolute_difference_in_changes_between_members_as_percent_of_their_mean_size": 10.8}, "CCSD(T) against ωB97M-V": {"on_each_member's_sign": {"agree": 4, "disagree": 0}, "on_each_pair's_order": {"agree": 3, "disagree": 0, "too_close_to_tell": 3}, "mean_difference": 0.02, "mean_absolute_difference_as_percent_of_the_mean_size": 0.8, "mean_absolute_difference_in_changes_between_members_as_percent_of_their_mean_size": 16.2}}}, {"quantity": "the threshold at 0 K of dissociative ionisation, in eV", "methods_and_checks": ["A threshold is the least energy that an electron has to bring for the parts at rest, with no barrier or resonance calculated, and a negative one means that the step gives out energy. Single points in PySCF, in a triple-zeta basis with diffuse functions (quadruple zeta for CCSD(T)), on ωB97X-D3(BJ) structures, with a shared spin–orbit shift and, unless the value is vertical, zero-point energy. A member may never have been made. Each ion has the lowest form that any start reached. Other isomers weren't searched for, and may lie lower. The check that follows covers only the members that are marked as within it. On 16 measured thresholds of dissociative ionisation (of halomethanes, three hydrides and three carbonyls), ωB97M-V is off by a mean of 0.25 eV (2.1%), which passes the limit of 3% that was set beforehand, as do its trends."], "members": [{"member": "e⁻ + HfH4 → HfH3⁺ + H + 2 e⁻", "ωB97M-V": 10.7, "PBE0-D3(BJ)": 10.58, "r²SCAN-D4": 10.71, "B2GP-PLYP-D3(BJ)": 10.62, "CCSD(T)": 10.69}, {"member": "e⁻ + HfH3Cl → HfH2Cl⁺ + H + 2 e⁻", "ωB97M-V": 10.77, "PBE0-D3(BJ)": 10.61, "r²SCAN-D4": 10.71, "B2GP-PLYP-D3(BJ)": 10.68, "CCSD(T)": 10.76}, {"member": "e⁻ + HfH2Cl2 → HfHCl2⁺ + H + 2 e⁻", "ωB97M-V": 10.9, "PBE0-D3(BJ)": 10.72, "r²SCAN-D4": 10.79, "B2GP-PLYP-D3(BJ)": 10.79, "CCSD(T)": 10.89}, {"member": "e⁻ + HfHCl3 → HfCl3⁺ + H + 2 e⁻", "ωB97M-V": 11.06, "PBE0-D3(BJ)": 10.88, "r²SCAN-D4": 10.94, "B2GP-PLYP-D3(BJ)": 10.94, "CCSD(T)": 11.05}], "agreement": {"margin": 0.05, "all methods": {"on_each_member's_sign": {"agree": 4, "disagree": 0}, "on_each_pair's_order": {"agree": 5, "disagree": 0, "too_close_to_tell": 1}}, "PBE0-D3(BJ) against ωB97M-V": {"on_each_member's_sign": {"agree": 4, "disagree": 0}, "on_each_pair's_order": {"agree": 5, "disagree": 0, "too_close_to_tell": 1}, "mean_difference": -0.16, "mean_absolute_difference_as_percent_of_the_mean_size": 1.5, "mean_absolute_difference_in_changes_between_members_as_percent_of_their_mean_size": 16.5}, "r²SCAN-D4 against ωB97M-V": {"on_each_member's_sign": {"agree": 4, "disagree": 0}, "on_each_pair's_order": {"agree": 5, "disagree": 0, "too_close_to_tell": 1}, "mean_difference": -0.07, "mean_absolute_difference_as_percent_of_the_mean_size": 0.7, "mean_absolute_difference_in_changes_between_members_as_percent_of_their_mean_size": 36.4}, "B2GP-PLYP-D3(BJ) against ωB97M-V": {"on_each_member's_sign": {"agree": 4, "disagree": 0}, "on_each_pair's_order": {"agree": 6, "disagree": 0}, "mean_difference": -0.1, "mean_absolute_difference_as_percent_of_the_mean_size": 0.9, "mean_absolute_difference_in_changes_between_members_as_percent_of_their_mean_size": 11.6}, "CCSD(T) against ωB97M-V": {"on_each_member's_sign": {"agree": 4, "disagree": 0}, "on_each_pair's_order": {"agree": 6, "disagree": 0}, "mean_difference": -0.01, "mean_absolute_difference_as_percent_of_the_mean_size": 0.1, "mean_absolute_difference_in_changes_between_members_as_percent_of_their_mean_size": 0.0}}}, {"quantity": "the threshold at 0 K of dissociative attachment, with the electron on what remains, in eV", "methods_and_checks": ["A threshold is the least energy that an electron has to bring for the parts at rest, with no barrier or resonance calculated, and a negative one means that the step gives out energy. Single points in PySCF, in a triple-zeta basis with diffuse functions (quadruple zeta for CCSD(T)), on ωB97X-D3(BJ) structures, with a shared spin–orbit shift and, unless the value is vertical, zero-point energy. A member may never have been made. Each ion has the lowest form that any start reached. Other isomers weren't searched for, and may lie lower. Thresholds of attachment aren't checked against measurements."], "members": [{"member": "e⁻ + HfH4 → HfH3⁻ + H", "note": "The triplet of HfH3⁻ lies too close to its singlet to be sure of its spin. In the reference determinant of CCSD(T), HfH3⁻ is a mixture of spins (⟨S²⟩ is 0.38, against 0.00 for a pure singlet), which makes CCSD(T) less sure.", "ωB97M-V": 2.95, "PBE0-D3(BJ)": 2.72, "r²SCAN-D4": 2.66, "B2GP-PLYP-D3(BJ)": 2.82, "CCSD(T)": 2.75}, {"member": "e⁻ + HfH3Cl → HfH2Cl⁻ + H", "note": "In ωB97M-V, HfH2Cl⁻ is a mixture of spins (⟨S²⟩ is 0.19, against 0.00 for a pure singlet), and no energy is corrected for that.", "ωB97M-V": 2.58, "PBE0-D3(BJ)": 2.46, "r²SCAN-D4": 2.46, "B2GP-PLYP-D3(BJ)": 2.57, "CCSD(T)": 2.45}, {"member": "e⁻ + HfH2Cl2 → HfHCl2⁻ + H", "ωB97M-V": 2.28, "PBE0-D3(BJ)": 2.16, "r²SCAN-D4": 2.16, "B2GP-PLYP-D3(BJ)": 2.17, "CCSD(T)": 2.11}, {"member": "e⁻ + HfHCl3 → HfCl3⁻ + H", "ωB97M-V": 1.94, "PBE0-D3(BJ)": 1.93, "r²SCAN-D4": 2.06, "B2GP-PLYP-D3(BJ)": 1.86, "CCSD(T)": 1.81}], "agreement": {"margin": 0.05, "all methods": {"on_each_member's_sign": {"agree": 4, "disagree": 0}, "on_each_pair's_order": {"agree": 6, "disagree": 0}}, "PBE0-D3(BJ) against ωB97M-V": {"on_each_member's_sign": {"agree": 4, "disagree": 0}, "on_each_pair's_order": {"agree": 6, "disagree": 0}, "mean_difference": -0.12, "mean_absolute_difference_as_percent_of_the_mean_size": 4.9, "mean_absolute_difference_in_changes_between_members_as_percent_of_their_mean_size": 19.8}, "r²SCAN-D4 against ωB97M-V": {"on_each_member's_sign": {"agree": 4, "disagree": 0}, "on_each_pair's_order": {"agree": 6, "disagree": 0}, "mean_difference": -0.102, "mean_absolute_difference_as_percent_of_the_mean_size": 6.7, "mean_absolute_difference_in_changes_between_members_as_percent_of_their_mean_size": 36.9}, "B2GP-PLYP-D3(BJ) against ωB97M-V": {"on_each_member's_sign": {"agree": 4, "disagree": 0}, "on_each_pair's_order": {"agree": 6, "disagree": 0}, "mean_difference": -0.0825, "mean_absolute_difference_as_percent_of_the_mean_size": 3.4, "mean_absolute_difference_in_changes_between_members_as_percent_of_their_mean_size": 11.7}, "CCSD(T) against ωB97M-V": {"on_each_member's_sign": {"agree": 4, "disagree": 0}, "on_each_pair's_order": {"agree": 6, "disagree": 0}, "mean_difference": -0.157, "mean_absolute_difference_as_percent_of_the_mean_size": 6.5, "mean_absolute_difference_in_changes_between_members_as_percent_of_their_mean_size": 7.5}}}]}